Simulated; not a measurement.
{"formula": "Y2PdZn", "space_group": "P2_1/m", "property": "electric field gradients and quadrupole couplings", "method": {"name": "r²SCAN", "program": "our DFT code", "known_error": "In our tests on 74 crystals, 83 quadrupole couplings of various elements lay typically 10% from the measured ones, and within 25% four times in five, though small ones can be far off."}, "notes": ["The gradients are for atoms at rest. Vzz is the tensor's principal value of largest size. A coupling is the size of eQVzz/h, for the isotope's tabulated quadrupole moment Q (Stone, IAEA, INDC(NDS)-0833, 2021). A site's number counts its element's sites in the structure's order.", "The gradient at Pd is what is left of large parts that cancel. In our repeats of gradients over 0.3 × 10²¹ V/m² that passed our other checks, our DFT code's and VASP's sizes differed by over a quarter at 3 of 36 sites of Pd and 12 of 55 of Pt."], "caution": "Some of these results are doubtful; see the notes after them.", "values": {"sites": {"Y1": {"Vzz_1e21_V_per_m2": 2.92, "asymmetry": 0.29}, "Y2": {"Vzz_1e21_V_per_m2": 2.19, "asymmetry": 0.59}, "Pd": {"Vzz_1e21_V_per_m2": 7.84, "asymmetry": 0.71, "isotope": "105Pd", "quadrupole_coupling_size_MHz": 125, "highest_NQR_line_MHz": 34.7}, "Zn": {"Vzz_1e21_V_per_m2": 5.24, "asymmetry": 0.1, "Vzz_axis": "at 81° to its shortest bond (to Pd)", "isotope": "67Zn", "quadrupole_coupling_size_MHz": 15.4, "highest_NQR_line_MHz": 4.63}}}, "structure": {"cell": {"a": 5.86, "b": 4.57, "c": 7.433, "beta": 113.57}, "sites": [["Y", "2e", 0.2147, 0.25, 0.4243], ["Y", "2e", 0.2337, 0.25, 0.9167], ["Pd", "2e", 0.6419, 0.25, 0.2943], ["Zn", "2e", 0.6711, 0.25, 0.7987]], "relaxed_in": "r²SCAN", "starting_structure": "a guess, made by putting other elements into a known structure and scaling its cell"}, "ground_state": {"method": "r²SCAN", "program": "our DFT code", "energy_above_hull_meV_per_atom": 18, "magnetic_order": "none"}, "notes_on_the_results": {"notes": ["At Y1, Y2 and Pd, a coarser mesh of k-points may change the gradient by up to a quarter, or by 0.04 × 10²¹ V/m² where it is small.", "The remaining notes are on the crystal's structure and ground state.", "Another structure of this formula, one from Alexandria in space group P4/mmm, lies 7 meV per atom below the crystal."]}, "run_times": {"this_property": ["Our DFT code, r²SCAN single point with electric field gradients, 2 runs (8 atoms): 26 s (1,080 k-points) and 33 s (2,112 k-points) on 16 vCPUs (Intel Xeon)."]}}